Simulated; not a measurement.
{"material": "amorphous Ge₀.₈Sc₀.₂O₁.₉ on 4H-SiC", "family": "amorphous insulators on GaN and silicon carbide", "design": {"channel": "4H-SiC", "host": "Ge", "guest": "Sc", "share": 0.2, "nitrogen": 0}, "what": "one periodic stack of amorphous Ge₀.₈Sc₀.₂O₁.₉ and 4H-SiC(0001), with two interfaces", "formula": "Sc8C120Ge32H24O88Si120", "method": "Quenched from the melt with the learned potential PET-MAD, and partly relaxed in r²SCAN with the channel's inner planes held. The barriers use this stack's line-up, HSE06 edges for the channel, and dielectric-dependent PBE0 edges for the vibrating glass. The channel is two mirrored halves, whose backs are capped with hydrogen and face each other across a gap.", "check_against_measurements": {"summary": "Barriers for holes were compared with 18 photoemission values from three groups, mostly of simple oxides on GaN. A change of insulator within one group's values was 0.63 eV off, against 1.03 eV for predicting no change, but among the metal oxides alone it was hardly better than predicting no change. Barriers for electrons failed the same check (1.6 eV off, no better than no change), and oxynitrides, the interface's own dipole and the other properties are unchecked.", "properties": {"barrier for holes": {"bar": "missed, with an error in a change of 0.63 eV, where 0.5 was allowed and predicting no change gives 1.03", "least_change_taken_as_resolved": "0.65 eV"}}, "failed": {"barrier for electrons": "an error in a change of 1.63 eV, against a bar of 0.50 and 1.60 for predicting no change"}}, "known_limit": "Against 12 measured cases on GaN and SiC, ten of this method's conduction edges were within about 0.8 eV, as often high as low. MgO's was about 3 eV too low, and that of an oxide of Al and Ti 1.5 eV too high. So a change in the barrier for electrons between insulators was no better than predicting none.", "caveats": ["By our own rule, a cell is partly crystallised if its cations' strongest Bragg peak is over half a perfect crystal's. Glassy ones have 0.15 to 0.4 of it, and some lie between.", "The hybrid's gaps of these glasses can miss those of real films by about 2 eV either way. Silica's is 9.9 eV against a measured 8.9 (Afanas'ev and Stesmans, 2000), and MgO's barriers on GaN are 2.3 eV for holes and 0.1 for electrons, against a measured 1.2 and 2.8 (Supardan and colleagues, 2019)."], "quench_ps": 13.8, "partly_crystallised": false, "strongest_bragg_peak_of_the_cations": 0.327, "barriers_ev": {"electrons": 0.134, "holes": 3.009}, "r2scan_gap_at_one_k_point_ev": 2.113, "largest_force_left_ev_angstrom": 0.116, "structure_from_learned_potential": {"lattice_angstrom": [[9.228, 5.328, 0.0], [-9.228, 5.328, 0.0], [0.0, 0.0, 48.079]], "sites_fractional": [["Si", 0.9948, 0.498, 0.5696], ["Si", 0.1697, 0.8326, 0.571], ["Si", 0.9986, 0.9988, 0.57], ["Si", 0.159, 0.3269, 0.5704], ["Si", 0.3277, 0.6679, 0.572], ["Si", 0.3329, 0.1646, 0.5692], ["Si", 0.4973, 0.4991, 0.5702], ["Si", 0.664, 0.8318, 0.5699], ["Si", 0.4988, 0.0031, 0.569], ["Si", 0.6645, 0.3338, 0.568], ["Si", 0.8339, 0.6627, 0.5697], ["Si", 0.8321, 0.1662, 0.5697], ["C", 0.163, 0.6649, 0.557], ["C", 0.3317, 0.9983, 0.5562], ["C", 0.1654, 0.1638, 0.5569], ["C", 0.3288, 0.4993, 0.5587], ["C", 0.4974, 0.833, 0.5576], ["C", 0.497, 0.3333, 0.5561], ["C", 0.6668, 0.6659, 0.5574], ["C", 0.8321, 0.999, 0.5567], ["C", 0.667, 0.167, 0.5562], ["C", 0.8311, 0.4989, 0.5558], ["C", 0.0009, 0.8326, 0.558], ["C", 0.9967, 0.3326, 0.5567], ["Si", 0.1663, 0.6664, 0.5179], ["Si", 0.3327, 0.9993, 0.5174], ["Si", 0.1664, 0.166, 0.5177], ["Si", 0.3322, 0.5, 0.5185], ["Si", 0.4992, 0.8331, 0.518], ["Si", 0.4992, 0.3335, 0.5173], ["Si", 0.6668, 0.6665, 0.5179], ["Si", 0.8331, 0.9999, 0.5176], ["Si", 0.667, 0.1666, 0.5173], ["Si", 0.8331, 0.5, 0.5171], ["Si", 0.0005, 0.8334, 0.5181], ["Si", 0.9994, 0.3333, 0.5176], ["C", 0.1667, 0.5, 0.5046], ["C", 0.3333, 0.8333, 0.5046], ["C", 0.1667, 1.0, 0.5046], ["C", 0.3333, 0.3333, 0.5046], ["C", 0.5, 0.6667, 0.5046], ["C", 0.5, 0.1667, 0.5046], ["C", 0.6667, 0.5, 0.5046], ["C", 0.8333, 0.8333, 0.5046], ["C", 0.6667, 1.0, 0.5046], ["C", 0.8333, 0.3333, 0.5046], ["C", 0.0, 0.6667, 0.5046], ["C", 0.0, 0.1667, 0.5046], ["Si", 0.1667, 0.5, 0.4652], ["Si", 0.3333, 0.8333, 0.4652], ["Si", 0.1667, 1.0, 0.4652], ["Si", 0.3333, 0.3333, 0.4652], ["Si", 0.5, 0.6667, 0.4652], ["Si", 0.5, 0.1667, 0.4652], ["Si", 0.6667, 0.5, 0.4652], ["Si", 0.8333, 0.8333, 0.4652], ["Si", 0.6667, 1.0, 0.4652], ["Si", 0.8333, 0.3333, 0.4652], ["Si", 0.0, 0.6667, 0.4652], ["Si", 0.0, 0.1667, 0.4652], ["C", 0.1667, 0.6667, 0.4521], ["C", 0.3333, 0.0, 0.4521], ["C", 0.1667, 0.1667, 0.4521], ["C", 0.3333, 0.5, 0.4521], ["C", 0.5, 0.8333, 0.4521], ["C", 0.5, 0.3333, 0.4521], ["C", 0.6667, 0.6667, 0.4521], ["C", 0.8333, 0.0, 0.4521], ["C", 0.6667, 0.1667, 0.4521], ["C", 0.8333, 0.5, 0.4521], ["C", 0.0, 0.8333, 0.4521], ["C", 0.0, 0.3333, 0.4521], ["Si", 0.1667, 0.6667, 0.4129], ["Si", 0.3333, 0.0, 0.4129], ["Si", 0.1667, 0.1667, 0.4129], ["Si", 0.3333, 0.5, 0.4129], ["Si", 0.5, 0.8333, 0.4129], ["Si", 0.5, 0.3333, 0.4129], ["Si", 0.6667, 0.6667, 0.4129], ["Si", 0.8333, 0.0, 0.4129], ["Si", 0.6667, 0.1667, 0.4129], ["Si", 0.8333, 0.5, 0.4129], ["Si", 0.0, 0.8333, 0.4129], ["Si", 0.0, 0.3333, 0.4129], ["C", 1.0, 0.5, 0.3999], ["C", 0.1667, 0.8333, 0.3999], ["C", 0.0, 0.0, 0.3999], ["C", 0.1667, 0.3333, 0.3999], ["C", 0.3333, 0.6667, 0.3999], ["C", 0.3333, 0.1667, 0.3999], ["C", 0.5, 0.5, 0.3999], ["C", 0.6667, 0.8333, 0.3999], ["C", 0.5, 1.0, 0.3999], ["C", 0.6667, 0.3333, 0.3999], ["C", 0.8333, 0.6667, 0.3999], ["C", 0.8333, 0.1667, 0.3999], ["Si", 1.0, 0.5, 0.3605], ["Si", 0.1667, 0.8333, 0.3605], ["Si", 0.0, 0.0, 0.3605], ["Si", 0.1667, 0.3333, 0.3605], ["Si", 0.3333, 0.6667, 0.3605], ["Si", 0.3333, 0.1667, 0.3605], ["Si", 0.5, 0.5, 0.3605], ["Si", 0.6667, 0.8333, 0.3605], ["Si", 0.5, 1.0, 0.3605], ["Si", 0.6667, 0.3333, 0.3605], ["Si", 0.8333, 0.6667, 0.3605], ["Si", 0.8333, 0.1667, 0.3605], ["C", 0.1667, 0.6667, 0.3474], ["C", 0.3333, 0.0, 0.3474], ["C", 0.1667, 0.1667, 0.3474], ["C", 0.3333, 0.5, 0.3474], ["C", 0.5, 0.8333, 0.3474], ["C", 0.5, 0.3333, 0.3474], ["C", 0.6667, 0.6667, 0.3474], ["C", 0.8333, 0.0, 0.3474], ["C", 0.6667, 0.1667, 0.3474], ["C", 0.8333, 0.5, 0.3474], ["C", 0.0, 0.8333, 0.3474], ["C", 0.0, 0.3333, 0.3474], ["H", 0.1667, 0.6667, 0.3251], ["H", 0.3333, 0.0, 0.3251], ["H", 0.1667, 0.1667, 0.3251], ["H", 0.3333, 0.5, 0.3251], ["H", 0.5, 0.8333, 0.3251], ["H", 0.5, 0.3333, 0.3251], ["H", 0.6667, 0.6667, 0.3251], ["H", 0.8333, 0.0, 0.3251], ["H", 0.6667, 0.1667, 0.3251], ["H", 0.8333, 0.5, 0.3251], ["H", 0.0, 0.8333, 0.3251], ["H", 0.0, 0.3333, 0.3251], ["Si", 0.0038, 0.507, 0.0004], ["Si", 0.1628, 0.8315, 0.9992], ["Si", 0.0104, 0.0124, 0.9975], ["Si", 0.1731, 0.3466, 1.0], ["Si", 0.3368, 0.6729, 0.0007], ["Si", 0.3359, 0.1705, 0.9996], ["Si", 0.4964, 0.5036, 1.0], ["Si", 0.6697, 0.8376, 0.0011], ["Si", 0.5005, 0.0015, 0.0007], ["Si", 0.6709, 0.3421, 0.9997], ["Si", 0.8306, 0.6703, 0.0008], ["Si", 0.8367, 0.1727, 0.0004], ["C", 0.169, 0.6711, 0.0137], ["C", 0.3321, 0.0004, 0.012], ["C", 0.1715, 0.1755, 0.0125], ["C", 0.3357, 0.507, 0.0143], ["C", 0.5035, 0.8382, 0.0141], ["C", 0.5017, 0.3375, 0.0125], ["C", 0.6644, 0.6689, 0.0134], ["C", 0.8397, 0.006, 0.0124], ["C", 0.6679, 0.1717, 0.0125], ["C", 0.8361, 0.5058, 0.0136], ["C", 0.0, 0.8397, 0.0119], ["C", 0.0017, 0.3382, 0.0126], ["Si", 0.167, 0.6675, 0.0525], ["Si", 0.3329, 0.9997, 0.052], ["Si", 0.1673, 0.168, 0.0519], ["Si", 0.3338, 0.501, 0.0528], ["Si", 0.5004, 0.8339, 0.0528], ["Si", 0.5001, 0.334, 0.0521], ["Si", 0.6658, 0.6668, 0.0525], ["Si", 0.8352, 0.0011, 0.052], ["Si", 0.6668, 0.1676, 0.0522], ["Si", 0.8338, 0.5009, 0.0525], ["Si", 0.0001, 0.8349, 0.0518], ["Si", 0.0003, 0.334, 0.0522], ["C", 0.1667, 0.5, 0.0653], ["C", 0.3333, 0.8333, 0.0653], ["C", 0.1667, 1.0, 0.0653], ["C", 0.3333, 0.3333, 0.0653], ["C", 0.5, 0.6667, 0.0653], ["C", 0.5, 0.1667, 0.0653], ["C", 0.6667, 0.5, 0.0653], ["C", 0.8333, 0.8333, 0.0653], ["C", 0.6667, 1.0, 0.0653], ["C", 0.8333, 0.3333, 0.0653], ["C", 0.0, 0.6667, 0.0653], ["C", 0.0, 0.1667, 0.0653], ["Si", 0.1667, 0.5, 0.1047], ["Si", 0.3333, 0.8333, 0.1047], ["Si", 0.1667, 1.0, 0.1047], ["Si", 0.3333, 0.3333, 0.1047], ["Si", 0.5, 0.6667, 0.1047], ["Si", 0.5, 0.1667, 0.1047], ["Si", 0.6667, 0.5, 0.1047], ["Si", 0.8333, 0.8333, 0.1047], ["Si", 0.6667, 1.0, 0.1047], ["Si", 0.8333, 0.3333, 0.1047], ["Si", 0.0, 0.6667, 0.1047], ["Si", 0.0, 0.1667, 0.1047], ["C", 0.1667, 0.6667, 0.1179], ["C", 0.3333, 0.0, 0.1179], ["C", 0.1667, 0.1667, 0.1179], ["C", 0.3333, 0.5, 0.1179], ["C", 0.5, 0.8333, 0.1179], ["C", 0.5, 0.3333, 0.1179], ["C", 0.6667, 0.6667, 0.1179], ["C", 0.8333, 0.0, 0.1179], ["C", 0.6667, 0.1667, 0.1179], ["C", 0.8333, 0.5, 0.1179], ["C", 0.0, 0.8333, 0.1179], ["C", 0.0, 0.3333, 0.1179], ["Si", 0.1667, 0.6667, 0.1571], ["Si", 0.3333, 0.0, 0.1571], ["Si", 0.1667, 0.1667, 0.1571], ["Si", 0.3333, 0.5, 0.1571], ["Si", 0.5, 0.8333, 0.1571], ["Si", 0.5, 0.3333, 0.1571], ["Si", 0.6667, 0.6667, 0.1571], ["Si", 0.8333, 0.0, 0.1571], ["Si", 0.6667, 0.1667, 0.1571], ["Si", 0.8333, 0.5, 0.1571], ["Si", 0.0, 0.8333, 0.1571], ["Si", 0.0, 0.3333, 0.1571], ["C", 1.0, 0.5, 0.1701], ["C", 0.1667, 0.8333, 0.1701], ["C", 0.0, 0.0, 0.1701], ["C", 0.1667, 0.3333, 0.1701], ["C", 0.3333, 0.6667, 0.1701], ["C", 0.3333, 0.1667, 0.1701], ["C", 0.5, 0.5, 0.1701], ["C", 0.6667, 0.8333, 0.1701], ["C", 0.5, 1.0, 0.1701], ["C", 0.6667, 0.3333, 0.1701], ["C", 0.8333, 0.6667, 0.1701], ["C", 0.8333, 0.1667, 0.1701], ["Si", 1.0, 0.5, 0.2095], ["Si", 0.1667, 0.8333, 0.2095], ["Si", 0.0, 0.0, 0.2095], ["Si", 0.1667, 0.3333, 0.2095], ["Si", 0.3333, 0.6667, 0.2095], ["Si", 0.3333, 0.1667, 0.2095], ["Si", 0.5, 0.5, 0.2095], ["Si", 0.6667, 0.8333, 0.2095], ["Si", 0.5, 1.0, 0.2095], ["Si", 0.6667, 0.3333, 0.2095], ["Si", 0.8333, 0.6667, 0.2095], ["Si", 0.8333, 0.1667, 0.2095], ["C", 0.1667, 0.6667, 0.2226], ["C", 0.3333, 0.0, 0.2226], ["C", 0.1667, 0.1667, 0.2226], ["C", 0.3333, 0.5, 0.2226], ["C", 0.5, 0.8333, 0.2226], ["C", 0.5, 0.3333, 0.2226], ["C", 0.6667, 0.6667, 0.2226], ["C", 0.8333, 0.0, 0.2226], ["C", 0.6667, 0.1667, 0.2226], ["C", 0.8333, 0.5, 0.2226], ["C", 0.0, 0.8333, 0.2226], ["C", 0.0, 0.3333, 0.2226], ["H", 0.1667, 0.6667, 0.2449], ["H", 0.3333, 0.0, 0.2449], ["H", 0.1667, 0.1667, 0.2449], ["H", 0.3333, 0.5, 0.2449], ["H", 0.5, 0.8333, 0.2449], ["H", 0.5, 0.3333, 0.2449], ["H", 0.6667, 0.6667, 0.2449], ["H", 0.8333, 0.0, 0.2449], ["H", 0.6667, 0.1667, 0.2449], ["H", 0.8333, 0.5, 0.2449], ["H", 0.0, 0.8333, 0.2449], ["H", 0.0, 0.3333, 0.2449], ["Ge", 0.6201, 0.525, 0.8369], ["O", 0.8146, 0.216, 0.6816], ["Ge", 0.597, 0.357, 0.8935], ["O", 0.9206, 0.4359, 0.8479], ["O", 0.7966, 0.4554, 0.6537], ["O", 0.5808, 0.1048, 0.773], ["Ge", 0.1226, 0.5821, 0.7247], ["Ge", 0.5693, 0.6757, 0.7164], ["O", 0.7403, 0.7138, 0.83], ["O", 0.2458, 0.9853, 0.8549], ["O", 0.8277, 0.1647, 0.9657], ["O", 0.7336, 0.693, 0.7058], ["O", 0.4973, 0.2729, 0.7416], ["O", 0.0369, 0.0369, 0.963], ["O", 0.2716, 0.5817, 0.7399], ["Ge", 0.7768, 0.5963, 0.6799], ["O", 0.0096, 0.581, 0.75], ["O", 0.7477, 0.1059, 0.8155], ["Sc", 0.6394, 0.9831, 0.63], ["O", 0.6902, 0.4527, 0.864], ["O", 0.6083, 0.4761, 0.9198], ["Ge", 0.971, 0.0467, 0.7622], ["O", 0.4161, 0.7876, 0.7844], ["O", 0.1169, 0.3449, 0.8315], ["O", 0.8995, 0.5844, 0.9237], ["O", 0.7557, 0.0617, 0.8758], ["O", 0.4685, 0.5143, 0.8515], ["Ge", 0.982, 0.1506, 0.6237], ["Sc", 0.8025, 0.1866, 0.778], ["Ge", 0.9745, 0.5583, 0.7855], ["O", 0.6747, 0.2576, 0.9077], ["Ge", 0.8978, 0.2278, 0.7141], ["O", 0.3349, 0.4744, 0.7886], ["O", 0.3445, 0.1609, 0.6031], ["Sc", 0.3874, 0.7903, 0.9318], ["Ge", 0.3901, 0.6283, 0.7679], ["O", 0.3208, 0.6818, 0.6055], ["O", 0.1282, 0.2954, 0.6031], ["Ge", 0.0618, 0.6589, 0.9426], ["O", 0.7677, 0.2582, 0.7356], ["O", 0.6587, 0.3342, 0.6017], ["O", 0.1046, 0.6387, 0.6478], ["O", 0.6022, 0.1553, 0.646], ["Ge", 0.4889, 0.4791, 0.6394], ["Sc", 0.4173, 0.8909, 0.6902], ["O", 0.8308, 0.155, 0.6044], ["O", 0.2796, 0.2098, 0.8119], ["O", 0.558, 0.673, 0.753], ["O", 0.1938, 0.7053, 0.9184], ["O", 0.9334, 0.7358, 0.6518], ["O", 0.0086, 0.5143, 0.9667], ["O", 0.4014, 0.9654, 0.7376], ["O", 0.9865, 0.997, 0.6048], ["O", 0.9749, 0.4903, 0.6034], ["Ge", 0.0879, 0.7724, 0.6778], ["O", 0.0323, 0.9436, 0.8197], ["O", 0.8514, 0.0879, 0.7431], ["O", 0.3952, 0.6054, 0.9172], ["O", 0.18, 0.8318, 0.6051], ["Sc", 0.8153, 0.815, 0.6299], ["O", 0.3421, 0.6775, 0.9671], ["O", 0.3357, 0.1645, 0.9656], ["Ge", 0.5662, 0.1527, 0.7359], ["O", 0.642, 0.4011, 0.6935], ["Sc", 0.1984, 0.3635, 0.6801], ["Sc", 0.7304, 0.3209, 0.8317], ["O", 0.6288, 0.4123, 0.8126], ["O", 0.4852, 0.5033, 0.9659], ["O", 0.0619, 0.9176, 0.6917], ["Ge", 0.4071, 0.9395, 0.7745], ["O", 0.8123, 0.6638, 0.9671], ["O", 0.9391, 0.6244, 0.6965], ["O", 0.0739, 0.2335, 0.6535], ["O", 0.112, 0.0381, 0.7457], ["O", 0.4829, 0.314, 0.6469], ["O", 0.5113, 0.9916, 0.9662], ["O", 0.1472, 0.8161, 0.9652], ["O", 0.532, 0.8259, 0.8479], ["O", 0.5831, 0.1263, 0.8547], ["O", 0.2589, 0.896, 0.6606], ["O", 0.8451, 0.6583, 0.6042], ["O", 0.8481, 0.376, 0.7919], ["Ge", 0.7432, 0.5136, 0.9444], ["O", 0.5448, 0.1261, 0.6981], ["Ge", 0.1973, 0.1304, 0.9415], ["O", 0.4375, 0.4859, 0.709], ["O", 0.9063, 0.6736, 0.7885], ["Ge", 0.1246, 0.0738, 0.7095], ["Ge", 0.679, 0.007, 0.9536], ["O", 0.6608, 0.6203, 0.6527], ["Ge", 0.3385, 0.4656, 0.9426], ["O", 0.6648, 0.8328, 0.6041], ["Ge", 0.8778, 0.7981, 0.8057], ["Ge", 0.6201, 0.088, 0.8925], ["Ge", 0.096, 0.4981, 0.838], ["Ge", 0.9327, 0.5816, 0.6292], ["O", 0.4509, 0.8438, 0.6489], ["O", 0.8256, 0.9946, 0.6445], ["O", 0.4225, 0.9777, 0.8995], ["O", 0.8406, 0.8952, 0.7799], ["Ge", 0.6872, 0.2729, 0.6746], ["O", 0.2065, 0.7333, 0.7024], ["O", 0.1835, 0.0137, 0.9141], ["O", 0.2948, 0.2174, 0.6965], ["O", 0.5033, 0.506, 0.6038], ["O", 0.526, 0.7988, 0.7029], ["O", 0.6206, 0.9595, 0.92], ["Sc", 0.4194, 0.6449, 0.87], ["Ge", 0.1988, 0.3134, 0.8038], ["Ge", 0.2201, 0.0291, 0.8212], ["O", 0.1861, 0.3747, 0.9665], ["O", 0.2294, 0.6031, 0.861], ["Ge", 0.3146, 0.0521, 0.8877], ["O", 0.0515, 0.4146, 0.7068], ["O", 0.0419, 0.1814, 0.7061], ["Ge", 0.4678, 0.34, 0.711], ["O", 0.3536, 0.4927, 0.6552], ["O", 0.6738, 0.8506, 0.9669], ["O", 0.4179, 0.2398, 0.8844], ["O", 0.2655, 0.2985, 0.924], ["O", 0.2866, 0.9567, 0.796], ["Ge", 0.5079, 0.206, 0.6209], ["O", 0.1254, 0.596, 0.8056], ["Ge", 0.2755, 0.7819, 0.631], ["O", 0.6808, 0.3584, 0.9657], ["O", 0.0409, 0.2127, 0.7813], ["O", 0.5043, 0.025, 0.603], ["Ge", 0.6551, 0.0055, 0.8443]]}, "structure_after_r2scan": {"lattice_angstrom": [[9.228, 5.328, 0.0], [-9.228, 5.328, 0.0], [0.0, 0.0, 48.079]], "sites_fractional": [["Si", 0.9935, 0.4941, 0.5695], ["Si", 0.1691, 0.8295, 0.5713], ["Si", 0.9977, 0.9957, 0.5701], ["Si", 0.1583, 0.3235, 0.5703], ["Si", 0.3261, 0.6633, 0.5719], ["Si", 0.3322, 0.1614, 0.5692], ["Si", 0.4958, 0.4951, 0.5705], ["Si", 0.663, 0.8277, 0.57], ["Si", 0.498, 0.9998, 0.5688], ["Si", 0.6634, 0.3306, 0.5681], ["Si", 0.8333, 0.6595, 0.5699], ["Si", 0.8303, 0.1627, 0.5694], ["C", 0.162, 0.6619, 0.5572], ["C", 0.3307, 0.9952, 0.5563], ["C", 0.1648, 0.1608, 0.557], ["C", 0.3282, 0.496, 0.5588], ["C", 0.4965, 0.8296, 0.5578], ["C", 0.4964, 0.3308, 0.5563], ["C", 0.6657, 0.6621, 0.5578], ["C", 0.8309, 0.9957, 0.5569], ["C", 0.6658, 0.1643, 0.5562], ["C", 0.8301, 0.496, 0.556], ["C", 0.0002, 0.8297, 0.5584], ["C", 0.996, 0.3296, 0.5567], ["Si", 0.166, 0.6659, 0.518], ["Si", 0.3324, 0.9987, 0.5174], ["Si", 0.1664, 0.1655, 0.5177], ["Si", 0.332, 0.4993, 0.5185], ["Si", 0.4991, 0.8325, 0.518], ["Si", 0.4991, 0.3331, 0.5174], ["Si", 0.6667, 0.6658, 0.518], ["Si", 0.833, 0.9993, 0.5177], ["Si", 0.6669, 0.1663, 0.5172], ["Si", 0.8327, 0.4995, 0.5172], ["Si", 0.0005, 0.833, 0.5182], ["Si", 0.9993, 0.3329, 0.5176], ["C", 0.1667, 0.5, 0.5046], ["C", 0.3333, 0.8333, 0.5046], ["C", 0.1667, 1.0, 0.5046], ["C", 0.3333, 0.3333, 0.5046], ["C", 0.5, 0.6667, 0.5046], ["C", 0.5, 0.1667, 0.5046], ["C", 0.6667, 0.5, 0.5046], ["C", 0.8333, 0.8333, 0.5046], ["C", 0.6667, 1.0, 0.5046], ["C", 0.8333, 0.3333, 0.5046], ["C", 0.0, 0.6667, 0.5046], ["C", 0.0, 0.1667, 0.5046], ["Si", 0.1667, 0.5, 0.4652], ["Si", 0.3333, 0.8333, 0.4652], ["Si", 0.1667, 1.0, 0.4652], ["Si", 0.3333, 0.3333, 0.4652], ["Si", 0.5, 0.6667, 0.4652], ["Si", 0.5, 0.1667, 0.4652], ["Si", 0.6667, 0.5, 0.4652], ["Si", 0.8333, 0.8333, 0.4652], ["Si", 0.6667, 1.0, 0.4652], ["Si", 0.8333, 0.3333, 0.4652], ["Si", 0.0, 0.6667, 0.4652], ["Si", 0.0, 0.1667, 0.4652], ["C", 0.1667, 0.6667, 0.4521], ["C", 0.3333, 0.0, 0.4521], ["C", 0.1667, 0.1667, 0.4521], ["C", 0.3333, 0.5, 0.4521], ["C", 0.5, 0.8333, 0.4521], ["C", 0.5, 0.3333, 0.4521], ["C", 0.6667, 0.6667, 0.4521], ["C", 0.8333, 0.0, 0.4521], ["C", 0.6667, 0.1667, 0.4521], ["C", 0.8333, 0.5, 0.4521], ["C", 0.0, 0.8333, 0.4521], ["C", 0.0, 0.3333, 0.4521], ["Si", 0.1667, 0.6667, 0.4129], ["Si", 0.3333, 0.0, 0.4129], ["Si", 0.1667, 0.1667, 0.4129], ["Si", 0.3333, 0.5, 0.4129], ["Si", 0.5, 0.8333, 0.4129], ["Si", 0.5, 0.3333, 0.4129], ["Si", 0.6667, 0.6667, 0.4129], ["Si", 0.8333, 0.0, 0.4129], ["Si", 0.6667, 0.1667, 0.4129], ["Si", 0.8333, 0.5, 0.4129], ["Si", 0.0, 0.8333, 0.4129], ["Si", 0.0, 0.3333, 0.4129], ["C", 1.0, 0.5, 0.3999], ["C", 0.1667, 0.8333, 0.3999], ["C", 0.0, 0.0, 0.3999], ["C", 0.1667, 0.3333, 0.3999], ["C", 0.3333, 0.6667, 0.3999], ["C", 0.3333, 0.1667, 0.3999], ["C", 0.5, 0.5, 0.3999], ["C", 0.6667, 0.8333, 0.3999], ["C", 0.5, 1.0, 0.3999], ["C", 0.6667, 0.3333, 0.3999], ["C", 0.8333, 0.6667, 0.3999], ["C", 0.8333, 0.1667, 0.3999], ["Si", 1.0, 0.5, 0.3605], ["Si", 0.1667, 0.8333, 0.3605], ["Si", 0.0, 0.0, 0.3605], ["Si", 0.1667, 0.3333, 0.3605], ["Si", 0.3333, 0.6667, 0.3605], ["Si", 0.3333, 0.1667, 0.3605], ["Si", 0.5, 0.5, 0.3605], ["Si", 0.6667, 0.8333, 0.3605], ["Si", 0.5, 1.0, 0.3605], ["Si", 0.6667, 0.3333, 0.3605], ["Si", 0.8333, 0.6667, 0.3605], ["Si", 0.8333, 0.1667, 0.3605], ["C", 0.1667, 0.6667, 0.3474], ["C", 0.3333, 0.0, 0.3474], ["C", 0.1667, 0.1667, 0.3474], ["C", 0.3333, 0.5, 0.3474], ["C", 0.5, 0.8333, 0.3474], ["C", 0.5, 0.3333, 0.3474], ["C", 0.6667, 0.6667, 0.3474], ["C", 0.8333, 0.0, 0.3474], ["C", 0.6667, 0.1667, 0.3474], ["C", 0.8333, 0.5, 0.3474], ["C", 0.0, 0.8333, 0.3474], ["C", 0.0, 0.3333, 0.3474], ["H", 0.1667, 0.6667, 0.3251], ["H", 0.3333, 0.0, 0.3251], ["H", 0.1667, 0.1667, 0.3251], ["H", 0.3333, 0.5, 0.3251], ["H", 0.5, 0.8333, 0.3251], ["H", 0.5, 0.3333, 0.3251], ["H", 0.6667, 0.6667, 0.3251], ["H", 0.8333, 0.0, 0.3251], ["H", 0.6667, 0.1667, 0.3251], ["H", 0.8333, 0.5, 0.3251], ["H", 0.0, 0.8333, 0.3251], ["H", 0.0, 0.3333, 0.3251], ["Si", 0.0047, 0.506, 0.0004], ["Si", 0.1634, 0.8306, 0.9994], ["Si", 0.0103, 0.0102, 0.9976], ["Si", 0.1731, 0.3443, 0.0], ["Si", 0.3368, 0.6715, 0.0009], ["Si", 0.3368, 0.1692, 0.9999], ["Si", 0.4971, 0.502, 0.0], ["Si", 0.6696, 0.8361, 0.0011], ["Si", 0.5013, 0.0003, 0.0004], ["Si", 0.6718, 0.3405, 0.9996], ["Si", 0.8307, 0.6688, 0.0007], ["Si", 0.8377, 0.1719, 0.0005], ["C", 0.1694, 0.6701, 0.0138], ["C", 0.3331, 0.9995, 0.012], ["C", 0.1718, 0.1739, 0.0125], ["C", 0.336, 0.5054, 0.0142], ["C", 0.5036, 0.8371, 0.014], ["C", 0.5028, 0.3364, 0.0124], ["C", 0.665, 0.6679, 0.0132], ["C", 0.84, 0.0047, 0.0123], ["C", 0.6683, 0.1706, 0.0124], ["C", 0.8368, 0.5047, 0.0134], ["C", 0.0002, 0.8381, 0.0119], ["C", 0.0025, 0.3373, 0.0126], ["Si", 0.167, 0.6673, 0.0525], ["Si", 0.3331, 0.9992, 0.052], ["Si", 0.1673, 0.1679, 0.0519], ["Si", 0.3338, 0.5008, 0.0527], ["Si", 0.5003, 0.8336, 0.0527], ["Si", 0.5003, 0.3338, 0.052], ["Si", 0.6657, 0.6666, 0.0525], ["Si", 0.8352, 0.0008, 0.052], ["Si", 0.6667, 0.1674, 0.0521], ["Si", 0.8339, 0.5007, 0.0524], ["Si", 0.9999, 0.8345, 0.0518], ["Si", 0.0004, 0.3339, 0.0522], ["C", 0.1667, 0.5, 0.0653], ["C", 0.3333, 0.8333, 0.0653], ["C", 0.1667, 1.0, 0.0653], ["C", 0.3333, 0.3333, 0.0653], ["C", 0.5, 0.6667, 0.0653], ["C", 0.5, 0.1667, 0.0653], ["C", 0.6667, 0.5, 0.0653], ["C", 0.8333, 0.8333, 0.0653], ["C", 0.6667, 1.0, 0.0653], ["C", 0.8333, 0.3333, 0.0653], ["C", 0.0, 0.6667, 0.0653], ["C", 0.0, 0.1667, 0.0653], ["Si", 0.1667, 0.5, 0.1047], ["Si", 0.3333, 0.8333, 0.1047], ["Si", 0.1667, 1.0, 0.1047], ["Si", 0.3333, 0.3333, 0.1047], ["Si", 0.5, 0.6667, 0.1047], ["Si", 0.5, 0.1667, 0.1047], ["Si", 0.6667, 0.5, 0.1047], ["Si", 0.8333, 0.8333, 0.1047], ["Si", 0.6667, 1.0, 0.1047], ["Si", 0.8333, 0.3333, 0.1047], ["Si", 0.0, 0.6667, 0.1047], ["Si", 0.0, 0.1667, 0.1047], ["C", 0.1667, 0.6667, 0.1179], ["C", 0.3333, 0.0, 0.1179], ["C", 0.1667, 0.1667, 0.1179], ["C", 0.3333, 0.5, 0.1179], ["C", 0.5, 0.8333, 0.1179], ["C", 0.5, 0.3333, 0.1179], ["C", 0.6667, 0.6667, 0.1179], ["C", 0.8333, 0.0, 0.1179], ["C", 0.6667, 0.1667, 0.1179], ["C", 0.8333, 0.5, 0.1179], ["C", 0.0, 0.8333, 0.1179], ["C", 0.0, 0.3333, 0.1179], ["Si", 0.1667, 0.6667, 0.1571], ["Si", 0.3333, 0.0, 0.1571], ["Si", 0.1667, 0.1667, 0.1571], ["Si", 0.3333, 0.5, 0.1571], ["Si", 0.5, 0.8333, 0.1571], ["Si", 0.5, 0.3333, 0.1571], ["Si", 0.6667, 0.6667, 0.1571], ["Si", 0.8333, 0.0, 0.1571], ["Si", 0.6667, 0.1667, 0.1571], ["Si", 0.8333, 0.5, 0.1571], ["Si", 0.0, 0.8333, 0.1571], ["Si", 0.0, 0.3333, 0.1571], ["C", 1.0, 0.5, 0.1701], ["C", 0.1667, 0.8333, 0.1701], ["C", 0.0, 0.0, 0.1701], ["C", 0.1667, 0.3333, 0.1701], ["C", 0.3333, 0.6667, 0.1701], ["C", 0.3333, 0.1667, 0.1701], ["C", 0.5, 0.5, 0.1701], ["C", 0.6667, 0.8333, 0.1701], ["C", 0.5, 1.0, 0.1701], ["C", 0.6667, 0.3333, 0.1701], ["C", 0.8333, 0.6667, 0.1701], ["C", 0.8333, 0.1667, 0.1701], ["Si", 1.0, 0.5, 0.2095], ["Si", 0.1667, 0.8333, 0.2095], ["Si", 0.0, 0.0, 0.2095], ["Si", 0.1667, 0.3333, 0.2095], ["Si", 0.3333, 0.6667, 0.2095], ["Si", 0.3333, 0.1667, 0.2095], ["Si", 0.5, 0.5, 0.2095], ["Si", 0.6667, 0.8333, 0.2095], ["Si", 0.5, 1.0, 0.2095], ["Si", 0.6667, 0.3333, 0.2095], ["Si", 0.8333, 0.6667, 0.2095], ["Si", 0.8333, 0.1667, 0.2095], ["C", 0.1667, 0.6667, 0.2226], ["C", 0.3333, 0.0, 0.2226], ["C", 0.1667, 0.1667, 0.2226], ["C", 0.3333, 0.5, 0.2226], ["C", 0.5, 0.8333, 0.2226], ["C", 0.5, 0.3333, 0.2226], ["C", 0.6667, 0.6667, 0.2226], ["C", 0.8333, 0.0, 0.2226], ["C", 0.6667, 0.1667, 0.2226], ["C", 0.8333, 0.5, 0.2226], ["C", 0.0, 0.8333, 0.2226], ["C", 0.0, 0.3333, 0.2226], ["H", 0.1667, 0.6667, 0.2449], ["H", 0.3333, 0.0, 0.2449], ["H", 0.1667, 0.1667, 0.2449], ["H", 0.3333, 0.5, 0.2449], ["H", 0.5, 0.8333, 0.2449], ["H", 0.5, 0.3333, 0.2449], ["H", 0.6667, 0.6667, 0.2449], ["H", 0.8333, 0.0, 0.2449], ["H", 0.6667, 0.1667, 0.2449], ["H", 0.8333, 0.5, 0.2449], ["H", 0.0, 0.8333, 0.2449], ["H", 0.0, 0.3333, 0.2449], ["Ge", 0.624, 0.5238, 0.8364], ["O", 0.8154, 0.2076, 0.6834], ["Ge", 0.6054, 0.3529, 0.8931], ["O", 0.9217, 0.399, 0.8475], ["O", 0.7888, 0.4406, 0.6537], ["O", 0.5711, 0.0836, 0.7761], ["Ge", 0.1182, 0.5565, 0.728], ["Ge", 0.5626, 0.6489, 0.718], ["O", 0.7422, 0.7102, 0.8278], ["O", 0.2468, 0.9658, 0.8569], ["O", 0.8313, 0.1648, 0.9658], ["O", 0.7246, 0.6632, 0.7068], ["O", 0.4834, 0.2382, 0.7413], ["O", 0.0374, 0.0331, 0.963], ["O", 0.268, 0.5668, 0.7448], ["Ge", 0.771, 0.5751, 0.6798], ["O", 0.0027, 0.5637, 0.7524], ["O", 0.7506, 0.032, 0.8121], ["Sc", 0.6356, 0.9716, 0.6296], ["O", 0.6982, 0.4529, 0.8634], ["O", 0.615, 0.4694, 0.9194], ["Ge", 0.9962, 0.0395, 0.7656], ["O", 0.4202, 0.7664, 0.7887], ["O", 0.1436, 0.3235, 0.8373], ["O", 0.9066, 0.585, 0.9238], ["O", 0.7706, 0.0582, 0.8746], ["O", 0.4741, 0.5086, 0.8523], ["Ge", 0.977, 0.1459, 0.6228], ["Sc", 0.7908, 0.1527, 0.7793], ["Ge", 0.9783, 0.5246, 0.7879], ["O", 0.6891, 0.2548, 0.9045], ["Ge", 0.8941, 0.1982, 0.7155], ["O", 0.3515, 0.4553, 0.7914], ["O", 0.3448, 0.1562, 0.6031], ["Sc", 0.3968, 0.7879, 0.9327], ["Ge", 0.3922, 0.6078, 0.7714], ["O", 0.3163, 0.672, 0.6056], ["O", 0.1264, 0.2889, 0.603], ["Ge", 0.0691, 0.6595, 0.9429], ["O", 0.7529, 0.2126, 0.7371], ["O", 0.6577, 0.3283, 0.602], ["O", 0.0963, 0.6227, 0.6475], ["O", 0.5993, 0.1428, 0.6463], ["Ge", 0.4853, 0.4654, 0.6397], ["Sc", 0.4088, 0.8606, 0.6907], ["O", 0.8262, 0.1488, 0.6043], ["O", 0.3, 0.1919, 0.8143], ["O", 0.5576, 0.6587, 0.7547], ["O", 0.2042, 0.7111, 0.919], ["O", 0.9269, 0.7217, 0.654], ["O", 0.0116, 0.5134, 0.9666], ["O", 0.4, 0.9313, 0.7401], ["O", 0.9845, 0.9923, 0.6051], ["O", 0.971, 0.4819, 0.6032], ["Ge", 0.08, 0.7428, 0.6794], ["O", 0.0383, 0.9394, 0.8204], ["O", 0.8758, 0.0823, 0.747], ["O", 0.3944, 0.5962, 0.9177], ["O", 0.1803, 0.8274, 0.6057], ["Sc", 0.8123, 0.8056, 0.6306], ["O", 0.3417, 0.6755, 0.9673], ["O", 0.338, 0.1623, 0.9659], ["Ge", 0.5546, 0.1199, 0.737], ["O", 0.6321, 0.375, 0.694], ["Sc", 0.1891, 0.3397, 0.6806], ["Sc", 0.7283, 0.3184, 0.8325], ["O", 0.6301, 0.4101, 0.812], ["O", 0.4863, 0.4995, 0.9658], ["O", 0.0654, 0.8815, 0.6992], ["Ge", 0.4052, 0.9131, 0.7774], ["O", 0.8111, 0.6607, 0.9669], ["O", 0.9296, 0.5932, 0.6971], ["O", 0.0567, 0.2393, 0.6527], ["O", 0.1427, 0.0588, 0.7463], ["O", 0.479, 0.3006, 0.6469], ["O", 0.515, 0.9902, 0.9657], ["O", 0.1484, 0.8157, 0.9654], ["O", 0.5353, 0.8147, 0.854], ["O", 0.5971, 0.1121, 0.8506], ["O", 0.2502, 0.8718, 0.6628], ["O", 0.845, 0.6538, 0.6048], ["O", 0.8367, 0.3455, 0.793], ["Ge", 0.75, 0.5116, 0.9446], ["O", 0.5366, 0.0945, 0.699], ["Ge", 0.1986, 0.1238, 0.942], ["O", 0.4282, 0.4587, 0.7128], ["O", 0.9433, 0.6517, 0.8025], ["Ge", 0.1209, 0.0514, 0.7099], ["Ge", 0.6844, 0.0076, 0.9536], ["O", 0.656, 0.6061, 0.6531], ["Ge", 0.3378, 0.4562, 0.9431], ["O", 0.6632, 0.8249, 0.6042], ["Ge", 0.8938, 0.782, 0.8064], ["Ge", 0.6322, 0.0805, 0.8911], ["Ge", 0.1002, 0.4643, 0.8398], ["Ge", 0.9235, 0.5668, 0.6292], ["O", 0.4452, 0.8301, 0.6489], ["O", 0.8216, 0.9851, 0.6446], ["O", 0.436, 0.9769, 0.899], ["O", 0.8764, 0.8608, 0.7752], ["Ge", 0.6784, 0.2488, 0.6762], ["O", 0.1988, 0.6951, 0.703], ["O", 0.1926, 0.0085, 0.9149], ["O", 0.2856, 0.1969, 0.6953], ["O", 0.4986, 0.4994, 0.6043], ["O", 0.5185, 0.7693, 0.7034], ["O", 0.6339, 0.9608, 0.9197], ["Sc", 0.4148, 0.628, 0.8724], ["Ge", 0.2179, 0.2963, 0.8078], ["Ge", 0.2248, 0.009, 0.8233], ["O", 0.1854, 0.3697, 0.9664], ["O", 0.2267, 0.5896, 0.8615], ["Ge", 0.3221, 0.0457, 0.8888], ["O", 0.0537, 0.3811, 0.7131], ["O", 0.0163, 0.1332, 0.7019], ["Ge", 0.458, 0.3128, 0.7113], ["O", 0.3509, 0.4722, 0.6577], ["O", 0.6736, 0.8489, 0.9668], ["O", 0.4283, 0.2322, 0.8828], ["O", 0.2679, 0.2907, 0.924], ["O", 0.2767, 0.9233, 0.798], ["Ge", 0.5075, 0.1961, 0.6207], ["O", 0.1281, 0.5332, 0.8043], ["Ge", 0.2684, 0.7683, 0.6311], ["O", 0.684, 0.355, 0.9654], ["O", 0.0585, 0.195, 0.7866], ["O", 0.5042, 0.0197, 0.603], ["Ge", 0.6663, 0.9846, 0.8439]]}, "definitions": "The barrier for holes is the channel's valence edge less the insulator's, and that for electrons is the insulator's conduction edge less the channel's. By our own rule, the glass's valence edge passes over one filled level for every 20 anions, which in oxides usually puts it 0.2 to 0.7 eV under the highest, and with nitrogen can put it further. Its conduction edge passes over up to as many empty levels that are spread over fewer than ten atoms.", "run_times": ["r²SCAN and HSE06 on the channel's crystal (8 atoms): 8 s on 16 vCPUs (Intel Xeon).", "melt, quench and vibrations of the glass with PET-MAD, 6 runs (116 atoms): 2,376 to 3,223 s each on 4 vCPUs (AMD EPYC).", "r²SCAN relaxation of the glass in the DFT code, 6 runs (116 atoms): 226 to 711 s each on 16 vCPUs (AMD EPYC, Intel Xeon).", "levels of the glass in the DFT code, once with HSE06 and twice with dielectric-dependent PBE0, 6 runs (116 atoms): 438 to 780 s each on 16 vCPUs (AMD EPYC).", "melt and quench of the insulator on the channel with PET-MAD, 10 runs (296 atoms): 1,007 to 4,465 s each on 16 vCPUs (AMD EPYC, Intel Xeon).", "r²SCAN relaxation of the stack in the DFT code, 10 runs (392 atoms): 260 to 508 s each on 16 vCPUs (AMD EPYC, Intel Xeon)."]}